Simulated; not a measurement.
{"formula": "ZnNiAl4O8", "space_group": "R3m", "property": "phonon spectrum", "method": {"name": "harmonic phonons by finite displacements in r²SCAN+U", "program": "The DFT code for the forces and phonopy 4.13 for the interpolation, with our own scripts for the force constants and sums", "known_error": "In our tests of r²SCAN on magnetic insulators, mostly with a U, the highest optical frequency at Γ, without any longitudinal shift, was typically 1% from the measured one and at worst 35% (17 crystals), and the entropy, which lacks the spins' part, up to 22% too low (4)."}, "notes": ["The force constants are from frozen waves at 6 distinct wavevectors, on a superlattice that is at least 11 Å across.", "Its magnetic state has less symmetry than its space group, as has any distortion that comes with it, which can split modes, and where it makes two kinds of one named point, the softer is listed.", "The LO–TO splitting is from Born charges and ε∞ found by perturbation theory with PBEsol+U, on the crystal as relaxed in PBEsol+U, with a U of 6.2 eV on Ni, so the longitudinal modes and the highest frequency are less sure than the rest.", "The optical frequencies at Γ are without the shift of the longitudinal modes.", "The sums over the modes are given whether or not the crystal survives to each temperature, and leave out anharmonicity, thermal expansion and the spins' part.", "An instability between the calculated wavevectors could be missed, as could a weak one to a uniform strain.", "The Debye temperature is that of a Debye spectrum with the same mean frequency, and can lie far from the usual one, which rests on the sound waves.", "The dispersion's lines are in the reciprocal axes of the conventional cell, and run from Γ up to the wave that doubles the primitive cell. A point with * is interpolated, which is least sure for the lowest branches, and can make a real mode imaginary. At ζ = 0 the longitudinal modes have their shift for that direction. The moments make some equivalent directions unlike. Each line is only one of those, and its indices don't say which.", "Wavevectors q are in the reciprocal axes of the conventional cell.", "The remaining notes are on the crystal's structure and ground state.", "In our tests on oxides of divalent Mn or Ni, the gap in r²SCAN with a U was mostly too narrow, by up to 1.8 eV.", "r²SCAN+U can choose the wrong magnetic order, or give one to a crystal that really has none.", "With a U, an order of the d orbitals can distort a crystal far more than it really does."], "caution": "Some of these results are doubtful; see the notes after them.", "structure": {"cell": {"a": 5.697, "c": 14.111}, "sites": [["Zn", "3a", 0, 0, 0], ["Ni", "3a", 0, 0, 0.2532], ["Al", "3a", 0, 0, 0.625], ["Al", "9b", 0.1669, 0.8331, 0.4589], ["O", "3a", 0, 0, 0.3919], ["O", "3a", 0, 0, 0.861], ["O", "9b", 0.1477, 0.8523, 0.713], ["O", "9b", 0.1845, 0.8155, 0.2033]], "relaxed_in": "r²SCAN+U (U = 2.4 eV on Ni)", "starting_structure": "a calculated one, made by putting other elements into a structure from the Materials Project or the Crystallography Open Database and relaxing it with the learned potential PET-OMat"}, "values": {"has_imaginary_modes": false, "highest_frequency_cm-1": 818, "optical_frequencies_at_gamma_cm-1": [194, 197, 197, 216, 216, 233, 252, 259, 259, 357, 357, 359, 395, 395, 408, 408, 466, 466, 466, 477, 488, 488, 502, 515, 515, 546, 546, 548, 595, 595, 645, 651, 651, 655, 655, 656, 670, 769, 782], "highest_longitudinal_frequency_at_gamma_cm-1": 815, "frequencies_at_zone_boundary_cm-1": {"q = (0, 0, 3/2)": [66, 70, 155, 156, 187, 229, 236, 236, 243, 306, 307, 341, 345, 345, 392, 393, 398, 398, 439, 439, 443, 485, 485, 486, 486, 499, 499, 558, 558, 567, 579, 583, 583, 636, 636, 642, 645, 645, 706, 764, 784, 818], "q = (1/2, 0, 1/2)": [106, 125, 154, 158, 181, 220, 226, 233, 248, 323, 326, 334, 344, 347, 393, 398, 404, 405, 441, 442, 446, 480, 482, 483, 494, 499, 506, 557, 564, 564, 569, 573, 579, 629, 636, 637, 638, 647, 719, 766, 780, 813], "q = (0, 1/2, 1)": [114, 156, 159, 160, 194, 211, 231, 232, 298, 319, 329, 339, 363, 363, 378, 384, 393, 401, 432, 434, 441, 446, 490, 497, 500, 504, 534, 540, 541, 550, 614, 616, 616, 624, 633, 640, 654, 656, 714, 718, 771, 778]}, "dispersion_cm-1": {"(ζ, 0, 0)": {"ζ = 0": [0, 0, 0, 194, 197, 197, 216, 226, 233, 252, 259, 259, 357, 357, 359, 395, 395, 408, 409, 466, 466, 469, 477, 488, 502, 512, 515, 533, 546, 548, 594, 595, 608, 645, 651, 655, 655, 656, 670, 769, 782, 809], "ζ = 3/4*": [88, 135, 159, 168, 183, 208, 230, 258, 259, 274, 285, 325, 346, 368, 383, 394, 408, 425, 436, 445, 445, 469, 474, 493, 497, 505, 508, 544, 555, 560, 575, 595, 600, 621, 628, 642, 642, 664, 714, 766, 781, 793], "ζ = 3/2": [117, 156, 159, 160, 194, 211, 231, 232, 298, 319, 329, 339, 363, 363, 378, 384, 393, 401, 432, 434, 441, 446, 490, 497, 500, 504, 534, 540, 541, 550, 614, 616, 616, 624, 633, 640, 654, 656, 714, 718, 771, 778]}, "(ζ, ζ, 0)": {"ζ = 0": [0, 0, 0, 194, 197, 197, 216, 226, 233, 252, 259, 259, 357, 357, 359, 395, 395, 408, 409, 466, 466, 469, 477, 488, 502, 512, 515, 533, 546, 548, 594, 595, 608, 645, 651, 655, 655, 656, 670, 769, 782, 809], "ζ = 1/3*": [122, 155, 161, 167, 185, 208, 233, 275, 281, 295, 302, 305, 367, 376, 381, 409, 413, 420, 426, 433, 437, 459, 477, 489, 504, 515, 525, 529, 546, 552, 579, 603, 612, 617, 627, 633, 655, 662, 718, 764, 770, 778], "ζ = 1/2": [117, 156, 159, 160, 194, 211, 231, 232, 298, 319, 329, 339, 363, 363, 378, 384, 393, 401, 432, 434, 441, 446, 490, 497, 500, 504, 534, 540, 541, 550, 614, 616, 616, 624, 633, 640, 654, 656, 714, 718, 771, 778]}, "(0, 0, ζ)": {"ζ = 0": [0, 0, 0, 195, 197, 197, 216, 216, 241, 252, 259, 259, 357, 357, 359, 395, 395, 408, 408, 466, 466, 466, 488, 488, 501, 515, 515, 536, 546, 546, 595, 595, 601, 651, 651, 652, 655, 655, 669, 769, 782, 815], "ζ = 3/4*": [49, 51, 155, 174, 174, 200, 228, 228, 247, 266, 280, 280, 349, 350, 376, 398, 398, 420, 420, 457, 473, 477, 477, 489, 489, 506, 507, 548, 550, 550, 590, 591, 593, 632, 639, 639, 655, 655, 700, 766, 783, 816], "ζ = 3/2": [66, 70, 155, 156, 187, 229, 236, 236, 243, 306, 307, 341, 345, 345, 392, 393, 398, 398, 439, 439, 443, 485, 485, 486, 486, 499, 499, 558, 558, 567, 579, 583, 583, 636, 636, 642, 645, 645, 706, 764, 784, 818]}}, "density_of_states": {"bin_width_cm-1": 50, "percent_of_modes": [0, 1, 3, 8, 6, 6, 5, 8, 11, 10, 9, 9, 11, 4, 3, 6, 1]}, "mean_frequency_cm-1": 449, "mean_frequency_by_element_cm-1": {"Zn": 205, "Ni": 224, "Al": 429, "O": 518}, "debye_temperature_of_the_mean_frequency_K": 861, "widest_gap_cm-1": 0, "zero_point_energy_meV_per_atom": 83.5, "vibrational_free_energy_meV_per_atom": {"50 K": 83, "100 K": 83, "200 K": 78, "298 K": 68, "600 K": 3, "1000 K": -136}, "vibrational_entropy_J_per_K_mol_atoms": {"50 K": 0.4, "100 K": 2.0, "200 K": 7.4, "298 K": 13.2, "600 K": 27.2, "1000 K": 39.1}, "isochoric_heat_capacity_J_per_K_mol_atoms": {"50 K": 1.0, "100 K": 4.3, "200 K": 11.9, "298 K": 16.9, "600 K": 22.4, "1000 K": 24.0}, "isochoric_specific_heat_at_298_K_J_per_g_K": 0.657, "mean_on_site_force_constant_N_per_m": {"Zn": 201, "Ni": 222, "Al": 332, "O": 276}, "rms_displacement_along_one_axis_at_298_K_Å": {"Zn": 0.066, "Ni": 0.069, "Al": 0.061, "O": 0.065}, "rms_displacement_along_one_axis_at_0_K_Å": {"Zn": 0.038, "Ni": 0.04, "Al": 0.042, "O": 0.049}, "rms_displacement_by_axis_at_298_K_Å": {"Zn": {"c": 0.067, "perpendicular to c": 0.065}, "Ni": {"c": 0.064, "perpendicular to c": 0.071}, "Al": {"c": 0.061, "perpendicular to c": 0.06}, "O": {"c": 0.066, "perpendicular to c": 0.065}}}, "ground_state": {"method": "r²SCAN+U", "program": "dft", "energy_above_hull_meV_per_atom": 31, "magnetic_order": "antiferromagnetic"}, "notes_on_the_results": {"notes": ["The zone's boundary is listed only where a wave doubles the cell. The softest mode there has 37% of its kinetic energy on O, 30% on Ni and 27% on Al, and moves the atoms mostly perpendicular to c. O moves furthest.", "The spectrum has no gap wider than 6 cm⁻¹.", "The forces are those of its calculated antiferromagnetic order at 0 K.", "Its d or f orbitals are ordered, and how its modes split depends on which of their states the search found.", "The remaining notes are on the crystal's structure and ground state.", "The crystal's structure is within 0.1 Å of space group F-43m.", "The crystal's relaxation began in space group F-43m with 14 atoms in the primitive cell, and didn't keep that symmetry."]}, "run_times": {"this_property": ["r²SCAN+U single point, 210 runs (spin-polarised): from 14 s (28 atoms, 64 k-points) to 68 s (56 atoms, 32 k-points) on 16 vCPUs (AMD EPYC), summing to 2.0 h.", "PBEsol+U single point, 2 runs (28 atoms, 32 k-points, spin-polarised): 11 to 23 s each on 4 vCPUs.", "PBEsol+U search for the lowest filling of the orbitals (28 atoms, 15 k-points, spin-polarised, light settings): 96 s on 4 vCPUs (Intel Xeon Platinum 8259CL).", "PBEsol+U relaxation, 2 runs (28 atoms, spin-polarised): 40 s (32 k-points, 7 steps) and 96 s (160 k-points, 2 steps) on 4 vCPUs (Intel Xeon 6975P-C).", "PBEsol+U single point with band energies, 4 runs (28 atoms, 160 k-points, spin-polarised): from 54 s (bands at 17 k-points) to 3.5 min (bands at 91 k-points) on 4 vCPUs (Intel Xeon), summing to 9.3 min.", "PBEsol+U DFPT permittivity and Born charges with their ground state (28 atoms, 32 k-points, 144-point k-mesh for the field's response in a reduced basis, spin-polarised): 2.9 min on one H100 GPU.", "phonopy, phonon spectrum and thermal properties from given force constants (14 atoms): 24 s on 4 vCPUs (Intel Xeon).", "phonopy, phonon density of states from given force constants (14 atoms): 11 s on 4 vCPUs (Intel Xeon).", "phonopy, phonon dispersion from given force constants (14 atoms): 1 s on 4 vCPUs (Intel Xeon).", "Together these used 33 vCPU-hours and 2.9 min of an H100."]}}